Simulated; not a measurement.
{"fragment": "CH3CHOH", "formula": "C2H5O", "face": "Rh(111)", "about": "Part of a network of reactions for the thermal atomic layer deposition of Rh on itself. The slab was cut from the crystal at rev-vdW-DF2's lattice (a = 3.811 Å), and is 6.6 Å thick, with its lowest 50% of atoms held. In rev-vdW-DF2's tests of this slab with Cl, CO and an adatom, a finer k-mesh than the energies' moved an energy of adsorption by up to 0.01 eV (0.6%), a wider cell (where the site was the same) by 0.04 eV (2.1%), and more held layers by 0.06 eV (3.0%), where the percentages are of those energies' mean size. The clean slab has no moment in rev-vdW-DF2, but r²SCAN+rVV10 has a magnetic state that is 3 meV an atom lower, which isn't used.", "method": "Plane-wave PAW DFT. rev-vdW-DF2 made the structures and vibrations, from starts that learned potentials proposed, and r²SCAN+rVV10, optB88-vdW and RPBE are single points on those structures. optB88-vdW is close kin to rev-vdW-DF2, so their agreement shows little, and RPBE has no dispersion, so it binds large fragments too weakly. A star marks what is adsorbed. Each fragment is alone in its cell on a clean face, where a film that grows is crowded and rough. Energies are electronic, with no zero-point energy unless they say so. The slab is Rh64, with its lowest 32 atoms held, in a cell of 1.01 nm² by 25 Å, with a dipole correction. Its k-mesh is 2×2 shifted for structures and 3×3 shifted for energies, which are extrapolated from a Gaussian smearing of 0.2 eV. Each energy had a search for lower electronic states. rev-vdW-DF2's also tested for a magnet, and the other methods have spin only where it found one. Free molecules and solids were relaxed in rev-vdW-DF2 too, in cells and meshes of their own, and each method has one cutoff for them and the slab. Atoms count as bonded within 1.22 times the sum of their covalent radii plus 0.1 Å, and hollows of different stacking aren't told apart. Wavenumbers are with the slab held still, so by the reduced mass the stretch of a bond to one of its atoms is too low, by up to about half where that atom is much the lighter.", "search": "The learned potential PET-MAD relaxed 112 starts, which were made by docking it at random sites. It then tried 64 changes to the lowest. Another learned potential relaxed 144 more starts. DFT relaxed 3 of the proposed structures.", "known_errors": ["Against 9 binding energies of H, O and small molecules on Ru, Rh and Ir, derived from measurements, the mean absolute error was 0.33 eV (29% of the mean size) in rev-vdW-DF2, 0.49 (43%) in r²SCAN+rVV10, 0.33 (29%) in optB88-vdW and 0.29 (25%) in RPBE. In rev-vdW-DF2, all of them were too strong. RPBE's error is mostly that of NH₃ and two alkanes, which it binds too weakly or not at all. In rev-vdW-DF2, 7 differences between them of over 0.2 eV (0.61 on average) were 25% off, and 100% had the right sign. So rev-vdW-DF2 missed our pass mark (0.2 eV and 25%, with differences under 50% off and 85% right in sign). Trends between faces are barely tested. No measured case had a halogen, a precursor or a large ligand, or was on Mo or a compound.", "A random 75 early fragments were searched again, about three times as hard and from another seed. In rev-vdW-DF2 that found a state over 0.1 eV lower (3% of a mean formation energy) in 6 of them, by at most 0.8 eV. The larger ones among them had had about 50 to 65 starts on PET-MAD, where later ones have 112."], "formation_energy_eV": {"reaction": "2 CH4(g) + H2O(g) → CH3CHOH* + 2.5 H2(g)", "rev-vdW-DF2": 1.3, "r²SCAN+rVV10": 1.3, "optB88-vdW": 1.25, "RPBE": 2.47, "range": "1.22 eV, 77% of their mean size (0.05 eV without RPBE)", "signs": "agree"}, "in_rev-vdW-DF2": {"bonded": "C to 1 Rh; O to 1 Rh", "bonds_to_the_slab_Å": {"C5–Rh(s)": [2.08], "O7–Rh(s)": [2.23]}, "own_bonds_Å": {"C1–H2": 1.11, "C1–H3": 1.1, "C1–H4": 1.1, "C1–C5": 1.51, "C5–H6": 1.1, "C5–O7": 1.47, "O7–H8": 0.98}, "bader_charge_e": -0.05, "bader_charges_e": {"C1": 0.01, "H2": 0.01, "H3": 0.01, "H4": 0.03, "C5": 0.3, "H6": 0.04, "O7": -1.0, "H8": 0.56}, "work_function_eV": {"clean": 5.43, "with_it": 4.78}, "d_band_centre_of_the_bonded_atoms_when_clean_eV": -1.77, "largest_move_of_a_slab_atom_Å": 0.15, "wavenumbers_cm-1": "61 94 128 217 242 293 407 491 564 756 900 989 1019 1094 1204 1314 1344 1416 1417 2896 2935 2959 3012 3492", "poses_and_their_eV_above_it_on_the_structures_mesh": [["C to 1 Rh; O to 1 Rh", 0.0], ["C to 1 Rh; O to 1 Rh", 0.02]], "structure_Å": "C1 0.00 0.00 3.06; H2 -0.29 0.25 4.10; H3 0.83 0.66 2.75; H4 0.37 -1.03 3.05; C5 -1.19 0.13 2.14; H6 -2.02 -0.52 2.43; O7 -1.75 1.48 2.20; H8 -1.02 2.11 2.35; Rh(s) -0.81 -0.35 0.15; Rh(s) -2.16 1.95 0.06"}, "run_times": ["a search for a fragment's poses with the learned potential PET-MAD (72 atoms): 464 s on 16 vCPUs (AMD EPYC).", "relaxations with a learned potential, and not DFT (72 atoms): 26 s on one shared H100.", "rev-vdW-DF2 relaxation of a slab, 4 runs (64 to 72 atoms): 27 to 164 s each on 16 vCPUs (AMD EPYC).", "rev-vdW-DF2 single point on a slab, with a search for lower electronic states, 3 runs (64 to 72 atoms): 18 to 373 s each on 16 vCPUs (AMD EPYC).", "r²SCAN+rVV10 single point on a slab, with a search for lower electronic states, 2 runs (64 to 72 atoms): 101 to 167 s each on 16 vCPUs (AMD EPYC).", "optB88-vdW single point on a slab, with a search for lower electronic states, 2 runs (64 to 72 atoms): 40 to 88 s each on 16 vCPUs (AMD EPYC).", "RPBE single point on a slab, with a search for lower electronic states, 2 runs (64 to 72 atoms): 29 to 66 s each on 16 vCPUs (AMD EPYC).", "rev-vdW-DF2 force constants of an adsorbate by finite differences in the DFT code, 2 runs (72 atoms): 401 to 472 s each on 16 vCPUs (AMD EPYC)."]}